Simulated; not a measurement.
{"title": "AsH₂* + H* → AsH* + H₂(g), at two bonded surface atoms (Ga–AsH₂ and As–H) on GaAs(110)", "sort": "elimination from an adsorbed fragment", "process": "epitaxy on GaAs from the vapour, or its doping, pretreatment or contamination", "equation": "AsH₂* + H* → AsH* + H₂(g)", "surface": "GaAs(110): unreconstructed, and the face of cleavage rather than the usual one of growth. It is clean but for the reacting site. The site is two bonded surface atoms (Ga and As), of which the first bears AsH₂ and the second H. In the equation, * marks a group on the surface.", "series": [{"series": "elimination from an adsorbed fragment, as the reaction changes (crystal: GaAs; face: (110); cover of the other sites: none; site: two bonded surface atoms)", "what_changes": "the reaction", "here": "AsH₂* + H* → AsH* + H₂(g), at two bonded surface atoms (Ga–AsH₂ and As–H)"}, {"series": "elimination from an adsorbed fragment, as the crystal changes (reaction: AsH₂* + H* → AsH* + H₂(g); face: (110); cover of the other sites: none; site: two bonded surface atoms)", "what_changes": "the crystal", "here": "GaAs, at two bonded surface atoms (Ga–AsH₂ and As–H)"}], "method": {"slab": "The slab has 5 atomic layers, and was built at the bulk's r²SCAN+rVV10 lattice constants. Its lowest layer is held, as is the underside's ending of H. The top's reconstruction and cover were chosen, and weren't tested against others. For this record DFT relaxed all but the 24 held atoms of the slab's 76 (Ga₃₀As₃₁H₁₅), in a periodic cell of 11.98 by 11.30 Å at 90° (1.35 nm²) that is 27.5 Å high.", "dft": "Plane-wave PAW DFT in our DFT code, with a cutoff of 510 eV (around which the plane waves fade out), a 2×2 mesh of k-points shifted from Γ by 0.5 and 0.5 of a step, Gaussian smearing of 0.02 eV and a dipole correction. Each gas is one molecule in a box, at the same cutoff. Structures were converged on r²SCAN+rVV10's own forces, to 0.03 eV/Å unless a doubt says otherwise, by our optimiser, in which a learned potential only chooses the next point. Each energy is then a single point with a search for lower electronic states, magnetic ones included. The values in HSE06-D3(BJ), rev-vdW-DF2, RPBE and ωB97M-V are such single points on r²SCAN+rVV10's structures, and not those methods' own minima or saddles. RPBE has no dispersion term, so can put a state that dispersion binds, as it does a large adsorbed molecule, far too high.", "search": "Paths were searched with the potential PET-MAD (PET-MAD-S 1.6, learned from r²SCAN without spin), with D3(BJ) added. From 4 choices of reacting atoms it relaxed 284 poses with the bonds half made, tried to climb from 6 of them to saddles, and drove the bonds from 30 other starts, and found 15 paths, repeats included. The choices were of these sorts: the group's H leaves with the other site's H; the group's H leaves with the other site's H, and its As atom bonds to that site. 3 of the lowest paths were then tried in DFT. The record gives one that runs downhill from the gas if there is one, and otherwise the lowest, preferring those without side reactions. Each saddle has a negative curvature in DFT, and was followed down on both sides. A lower path, or another reaction altogether, may exist.", "zero_point_terms": "They are harmonic, from the vibrations of 8 atoms at and around the reacting bonds, with all the others held. Each is for r²SCAN+rVV10's own states, and needn't suit a method whose value is between others. "}, "known_errors": ["This sort of step hasn't been checked against measurements. Where 17 of our saddles' energies from the gas were set against experiments, mostly for small molecules on silicon and metals, r²SCAN+rVV10 was off by 0.38 eV on average (70% of their mean size), and too low in 16. On the same structures the error was 0.30 eV (55%) in rev-vdW-DF2, 0.28 eV (51%) in RPBE.", "In 94 random steps of this kind, a second search with two to four times the tries found a path more than 0.1 eV lower, or one with no barrier, in 6, where barriers averaged 1.0 eV. Six slower ones hadn't ended, and neither search can find a mechanism that wasn't among its routes.", "On our structures, mostly of non-metals, VASP's single points repeated 133 of r²SCAN+rVV10's barriers to 0.008 eV on average (1% of their mean size), and 159 reaction energies to 0.012 eV (1%). A finer k-mesh moved such values by under 0.01 eV on average (under 1%), and by 0.17 eV at most.", "Energies are electronic ones, extrapolated to no smearing, with no zero-point, thermal or entropy terms and no spin–orbit coupling. They hold for this slab and coverage, and the slab's size wasn't varied for this case."], "reacting_bonds": {"site_and_mechanism": "the group's H leaves with the other site's H", "bonds_to_form": ["H76–H73"], "bonds_to_break": ["As74–H76", "As2–H73"]}, "outcome": "One saddle was found on the path.", "values": [{"quantity": "barrier", "definition": "The energy of the saddle less that of the surface before the step.", "eV": {"r²SCAN+rVV10": 1.57, "HSE06-D3(BJ)": 1.66, "rev-vdW-DF2": 1.39, "RPBE": 1.53, "ωB97M-V": 2.05}, "agreement": "The slab's 4 methods with dispersion span 0.66 eV, or 42% of r²SCAN+rVV10's value.", "zero_point_term_to_add_eV": {"r²SCAN+rVV10": -0.08}}, {"quantity": "reverse barrier", "definition": "The energy of the saddle less that of the path's end.", "eV": {"r²SCAN+rVV10": 0.96, "HSE06-D3(BJ)": 1.03, "rev-vdW-DF2": 1.04, "RPBE": 1.16, "ωB97M-V": 1.26}, "agreement": "The slab's 4 methods with dispersion span 0.30 eV, or 31% of r²SCAN+rVV10's value.", "zero_point_term_to_add_eV": {"r²SCAN+rVV10": 0.01}}, {"quantity": "reaction energy", "definition": "The energy of the products apart less that of the surface before the step. It's negative where the step releases energy. The surface after was relaxed from this path's end, and may not be in its lowest form.", "eV": {"r²SCAN+rVV10": 0.65, "HSE06-D3(BJ)": 0.7, "rev-vdW-DF2": 0.39, "RPBE": 0.33, "ωB97M-V": 0.86}, "agreement": "The slab's 4 methods with dispersion agree on the sign, and span 0.47 eV, or 72% of r²SCAN+rVV10's value. RPBE, without dispersion, has the same sign as r²SCAN+rVV10.", "zero_point_term_to_add_eV": {"r²SCAN+rVV10": -0.14}}, {"quantity": "reaction energy before anything leaves", "definition": "The energy of the path's end less that of the surface before the step.", "eV": {"r²SCAN+rVV10": 0.6, "HSE06-D3(BJ)": 0.63, "rev-vdW-DF2": 0.35, "RPBE": 0.36, "ωB97M-V": 0.79}, "agreement": "The slab's 4 methods with dispersion agree on the sign, and span 0.44 eV, or 73% of r²SCAN+rVV10's value. RPBE, without dispersion, has the same sign as r²SCAN+rVV10.", "zero_point_term_to_add_eV": {"r²SCAN+rVV10": -0.08}}, {"quantity": "desorption energy of what leaves", "definition": "The energy of the products apart less that of the path's end. It includes the surface's relaxation afterwards, and no barrier to it was searched for.", "eV": {"r²SCAN+rVV10": 0.05, "HSE06-D3(BJ)": 0.07, "rev-vdW-DF2": 0.04, "RPBE": -0.03, "ωB97M-V": 0.07}, "agreement": "The slab's 4 methods with dispersion agree on the sign, and span 0.03 eV.", "zero_point_term_to_add_eV": {"r²SCAN+rVV10": -0.05}}], "rate_constants": {"about": "log₁₀ of rates in s⁻¹ over one saddle at one site, by harmonic transition-state theory. Each takes its method's energies, and r²SCAN+rVV10's quantum vibrations of the atoms that the zero-point terms cover, with those under 50 cm⁻¹ raised to that. The spread is that of the methods with dispersion. It isn't the whole error, since tunnelling, other paths, anharmonic motion and the other atoms' entropy are left out. None is given where a barrier is too low for the theory, or from a molecule that the method binds by under 3kT. They haven't been checked against measurements, and aren't rates of growth or etching.", "tables": [{"of": "From the surface before the step over the saddle.", "rates": [{"celsius": 400, "log10_per_second": {"r²SCAN+rVV10": 0.8, "HSE06-D3(BJ)": 0.2, "rev-vdW-DF2": 2.2, "RPBE": 1.1, "ωB97M-V": -2.8}, "spread_in_decades": 5.0}, {"celsius": 550, "log10_per_second": {"r²SCAN+rVV10": 2.9, "HSE06-D3(BJ)": 2.3, "rev-vdW-DF2": 4.0, "RPBE": 3.1, "ωB97M-V": -0.1}, "spread_in_decades": 4.1}, {"celsius": 700, "log10_per_second": {"r²SCAN+rVV10": 4.3, "HSE06-D3(BJ)": 3.8, "rev-vdW-DF2": 5.2, "RPBE": 4.5, "ωB97M-V": 1.8}, "spread_in_decades": 3.4}]}]}, "notes": ["A separate search over sites and conformers found no product of this equation alone that lies more than 0.05 eV below this path's."], "states": {"about": "All of these are r²SCAN+rVV10's, unless a key names another method. An atom's number is its place in the cell, and a bonded neighbour is any atom within about 1.3 times the sum of the covalent radii, which at a saddle can be a mere contact. Energies count from the surface before the step, with any arriving gas far away. An imaginary wavenumber is from DFT's curvature along a direction that the optimiser's model gave, so its size is a lower limit. Stiff vibrations are the harmonic ones above 1300 cm⁻¹, of the atoms around the reacting bonds alone. A slab's gap and edges are those of the whole thin slab at its k-points, surface states and underside included, so they aren't the material's own. Those points omit Γ, so they can overstate even the slab's gap, and serve only to compare states. Where a molecule has no bound empty level, its LUMO is a state of its box. The dipole is the whole cell's, and is positive where its positive end is on top.", "in_order": [{"state": "the surface before the step", "is": "a minimum", "energy_eV": 0.0, "lengths_Å": {"H76–H73": 3.8, "As74–H76": 1.53, "As2–H73": 1.51}, "stiff_vibrations_per_cm": [2136, 2165, 2187], "bonded_neighbours_Å": {"As2": "H73 1.51, Ga4 2.43, Ga14 2.46, Ga5 2.54", "H73": "As2 1.51", "As74": "H75 1.52, H76 1.53, Ga5 2.44", "H76": "As74 1.53"}, "bader_charges_e": {"As2": -0.29, "H73": -0.21, "As74": 0.29, "H76": -0.26}, "gap_eV": {"r²SCAN+rVV10": 1.78, "HSE06-D3(BJ)": 2.17}, "band_edges_from_the_vacuum_eV": {"r²SCAN+rVV10": {"highest_filled": -5.49, "lowest_empty": -3.71}, "HSE06-D3(BJ)": {"highest_filled": -5.68, "lowest_empty": -3.51}}, "dipole_e_Å": -0.14}, {"state": "the path's start", "is": "a minimum", "energy_eV": 0.0, "lengths_Å": {"H76–H73": 3.66, "As74–H76": 1.52, "As2–H73": 1.51}}, {"state": "the saddle", "is": "a saddle", "energy_eV": 1.57, "lengths_Å": {"H76–H73": 0.94, "As74–H76": 1.8, "As2–H73": 1.9}, "angles_deg": {"As74–H76–H73": 124, "As2–H73–H76": 145}, "imaginary_wavenumber_per_cm": 418, "stiff_vibrations_per_cm": [1641, 2128], "bonded_neighbours_Å": {"As2": "H73 1.90, Ga4 2.41, Ga14 2.43, Ga5 2.47", "H73": "H76 0.94, As2 1.90", "As74": "H75 1.52, H76 1.80, Ga5 2.53", "H76": "H73 0.94, As74 1.80"}, "bader_charges_e": {"As2": -0.62, "H73": 0.08, "As74": 0.24, "H76": -0.15}, "gap_eV": {"r²SCAN+rVV10": 1.56, "HSE06-D3(BJ)": 1.96}, "dipole_e_Å": -0.07}, {"state": "the path's end", "is": "a minimum", "energy_eV": 0.6, "lengths_Å": {"H76–H73": 0.74, "As74–H76": 3.11, "As2–H73": 3.32}, "stiff_vibrations_per_cm": [2118, 4375], "bonded_neighbours_Å": {"As2": "Ga4 2.39, Ga14 2.42, Ga5 2.48", "H73": "H76 0.74", "As74": "H75 1.53, As8 2.51, Ga5 2.63", "H76": "H73 0.74"}, "bader_charges_e": {"As2": -0.64, "H73": 0.0, "As74": 0.13, "H76": -0.01}, "gap_eV": {"r²SCAN+rVV10": 1.6, "HSE06-D3(BJ)": 2.01}, "dipole_e_Å": -0.13, "other_bonds_since_the_reactants": "As8–As74 formed"}, {"state": "the surface after the step", "is": "a minimum", "stiff_vibrations_per_cm": [2116], "bonded_neighbours_Å": {"As2": "Ga4 2.39, Ga14 2.43, Ga5 2.48", "As74": "H75 1.53, As8 2.51, Ga5 2.64"}, "bader_charges_e": {"As2": -0.64, "As74": 0.12}, "gap_eV": {"r²SCAN+rVV10": 1.58, "HSE06-D3(BJ)": 1.98}, "band_edges_from_the_vacuum_eV": {"r²SCAN+rVV10": {"highest_filled": -5.44, "lowest_empty": -3.86}, "HSE06-D3(BJ)": {"highest_filled": -5.61, "lowest_empty": -3.63}}, "dipole_e_Å": -0.15, "other_bonds_since_the_reactants": "As8–As74 formed"}, {"state": "the leaving gas", "is": "a molecule of H₂", "lengths_Å": {"H76–H73": 0.74}, "stiff_vibrations_per_cm": [4431], "bonded_neighbours_Å": {"H73": "H76 0.74", "H76": "H73 0.74"}, "bader_charges_e": {"H73": 0.0, "H76": 0.0}, "homo_lumo_gap_eV": {"r²SCAN+rVV10": 10.91, "HSE06-D3(BJ)": 11.49}}]}, "structures": {"about": "Positions in Å of the reacting groups and the atoms that hold them, with the vacuum along +z. The slab is periodic in its plane, so two bonded atoms may be printed a cell apart. The minima and saddles are r²SCAN+rVV10's.", "the path's start": "As2 4.03 1.43 15.11; Ga4 1.83 2.41 14.80; Ga5 6.17 2.77 15.38; As8 4.00 6.81 15.49; Ga14 4.00 -0.12 13.20; H73 3.84 0.48 16.27; As74 5.95 4.02 17.47; H75 4.44 3.98 17.41; H76 5.99 2.70 18.23", "the saddle": "As2 4.01 1.25 15.25; Ga4 1.92 2.36 14.81; Ga5 5.92 2.83 15.15; As8 4.10 6.78 15.45; Ga14 3.98 -0.19 13.29; H73 4.29 1.80 17.04; As74 4.90 4.18 17.03; H75 3.54 3.98 16.37; H76 4.56 2.50 17.60", "the path's end": "As2 3.96 1.21 15.50; Ga4 1.95 2.32 14.86; Ga5 5.72 2.93 15.22; As8 4.17 6.75 15.23; Ga14 4.00 -0.02 13.41; H73 5.17 2.07 18.47; As74 4.89 4.90 16.76; H75 3.48 4.31 16.77; H76 5.34 2.67 18.88"}, "run_times": ["relaxations with the learned potential PET-MAD and D3(BJ) (76 atoms): 41 s on 8 vCPUs (AMD EPYC).", "search for the step's paths with the learned potential PET-MAD and D3(BJ) (76 atoms): 2,527 s on 16 vCPUs (Intel Xeon).", "r²SCAN+rVV10 relaxation in our DFT code, with the learned potential PET-MAD choosing the steps, 5 runs (74 to 76 atoms): 101 to 419 s each on 16 vCPUs (AMD EPYC, Intel Xeon).", "r²SCAN+rVV10 single point in our DFT code, with a search for lower electronic states, 10 runs (74 to 76 atoms): 143 to 525 s each on 16 vCPUs (AMD EPYC, Intel Xeon).", "r²SCAN+rVV10 search for saddles and their ends in our DFT code, with the learned potential PET-MAD choosing the steps (76 atoms): 6,153 s on 16 vCPUs (Intel Xeon).", "search for the lowest product with the learned potential PET-MAD and D3(BJ) (76 atoms): 95 s on 16 vCPUs (AMD EPYC).", "r²SCAN+rVV10 relaxation of a molecule in our DFT code, with the learned potential PET-MAD choosing the steps (2 atoms): 13 s on 8 vCPUs (AMD EPYC).", "r²SCAN+rVV10 single point of a molecule in our DFT code, with a search for lower electronic states (2 atoms): 15 s on 8 vCPUs (AMD EPYC).", "rev-vdW-DF2 single point of a molecule in our DFT code, with a search for lower electronic states (2 atoms): 8 s on 8 vCPUs (AMD EPYC).", "RPBE single point of a molecule in our DFT code, with a search for lower electronic states (2 atoms): 5 s on 8 vCPUs (AMD EPYC).", "HSE06-D3(BJ) single point of a molecule in our DFT code, with a search for lower electronic states (2 atoms): 9 s on 8 vCPUs (AMD EPYC).", "ωB97M-V single point of a molecule in our DFT code, with a search for lower electronic states (2 atoms): 24 s on 8 vCPUs (AMD EPYC).", "rev-vdW-DF2 single point in our DFT code, with a search for lower electronic states (76 atoms): 206 s on 16 vCPUs (Intel Xeon).", "RPBE single point in our DFT code, with a search for lower electronic states (76 atoms): 75 s on 16 vCPUs (AMD EPYC).", "HSE06-D3(BJ) single point in our DFT code, with a search for lower electronic states (76 atoms): 28 s on one H100.", "ωB97M-V single point in our DFT code, with a search for lower electronic states (76 atoms): 67 s on one H100.", "rev-vdW-DF2 single points on 3 structures in our DFT code, with a search for lower electronic states (76 atoms): 251 s on 16 vCPUs (AMD EPYC).", "RPBE single points on 3 structures in our DFT code, with a search for lower electronic states (76 atoms): 303 s on 16 vCPUs (Intel Xeon 6975P-C).", "HSE06-D3(BJ) single points on 3 structures in our DFT code, with a search for lower electronic states (76 atoms): 66 s on one H100.", "ωB97M-V single points on 3 structures in our DFT code, with a search for lower electronic states (76 atoms): 191 s on one H100.", "r²SCAN+rVV10 force constants by finite differences in our DFT code, 4 runs (74 to 76 atoms): 538 to 827 s each on 16 vCPUs (AMD EPYC, Intel Xeon).", "r²SCAN+rVV10 force constants by finite differences in our DFT code (2 atoms): 18 s on 8 vCPUs (AMD EPYC)."]}